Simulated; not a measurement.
{"step": "CCHCHCHO* → CCHCHCO* + H*", "face": "Pt(111)", "about": "Part of a network of reactions for the thermal atomic layer deposition of Pt on itself. The slab was cut from the crystal at rev-vdW-DF2's lattice (a = 3.954 Å), and is 6.8 Å thick, with its lowest 50% of atoms held. In rev-vdW-DF2's tests of this slab with Cl, CO and an adatom, a finer k-mesh than the energies' moved an energy of adsorption by up to 0.02 eV (1.5%), a wider cell (where the site was the same) by 0.03 eV (1.7%), and more held layers by 0.04 eV (2.7%), where the percentages are of those energies' mean size.", "method": "Plane-wave PAW DFT in our DFT code. rev-vdW-DF2 made the structures and vibrations, from starts that learned potentials proposed, and r²SCAN+rVV10, optB88-vdW and RPBE are single points on those structures. optB88-vdW is close kin to rev-vdW-DF2, so their agreement shows little, and RPBE has no dispersion, so it binds large fragments too weakly. A star marks what is adsorbed. Each fragment is alone in its cell on a clean face, where a film that grows is crowded and rough. Energies are electronic, with no zero-point energy unless they say so. The slab is Pt76, with its lowest 38 atoms held, in a cell of 1.29 nm² by 25 Å, with a dipole correction. Its k-mesh is 2×2 shifted for structures and 3×3 shifted for energies, which are extrapolated from a Gaussian smearing of 0.2 eV. Each energy had a search for lower electronic states. rev-vdW-DF2's also tested for a magnet, and the other methods have spin only where it found one. Wavenumbers are with the slab held still, so by the reduced mass the stretch of a bond to one of its atoms is too low, by up to about half where that atom is much the lighter. Reactants and products are each at their lowest found, and apart, from runs that aren't among those timed here. Atoms count as bonded within 1.22 times the sum of their covalent radii plus 0.1 Å, and hollows of different stacking aren't told apart.", "search": "The learned potential PET-MAD began 18 scans and 40 guesses with the bonds half made, and refined the lowest, which it also tried at 24 other places. Another learned potential climbed from 32 copies of the lowest tops. DFT tried 3 of the lowest paths, and a lower one may exist. Moves between sites and conformers are taken to be faster than the step. One calculator jumped between all these structures, which is the likely cause of any warning on its trajectory's energy.", "known_errors": ["Against 15 barriers of small molecules on Ru, Rh, Ir and NiAl, derived from measurements (three are those of functionals that match molecular beams, one of them RPBE), the mean absolute error was 0.41 eV (46% of the mean size) in rev-vdW-DF2, 0.50 (55%) in r²SCAN+rVV10, 0.35 (39%) in optB88-vdW and 0.16 (18%) in RPBE. On average rev-vdW-DF2 put the 7 from the gas 0.56 eV (77%) too low, the 5 splittings on the surface 0.29 eV (31%) too low and the 3 recombinations 0.28 eV (22%) too high. In rev-vdW-DF2, 29 differences between them of over 0.2 eV (0.87 on average) were 58% off, and 86% had the right sign. So rev-vdW-DF2 missed our pass mark (0.2 eV and 25%, with differences under 50% off and 85% right in sign). RPBE met it. Trends between faces are barely tested. No measured case had a halogen, a precursor or a large ligand, or was on Mo or a silicide.", "A random 162 steps were searched again on PET-MAD alone, about three times as hard and from another seed. In rev-vdW-DF2 its top was over 0.1 eV lower (about 14% of a typical barrier) in 24, and that much higher in 11. Only 10 of the lower ones were converged saddles that lead to the products, and those were at most 0.5 eV lower.", "As a test of the program alone, VASP made r²SCAN+rVV10 single points on the same structures for 1099 steps of smaller fragments without spin. Its barriers differed from our DFT code's by a mean 0.004 eV (0.6% of their mean size), and by at most 0.03."], "outcome": "The top is a saddle that was converged on DFT's forces, with a negative curvature along its mode. DFT relaxations from its two sides gave the structures before and after it. Those could stop at 0.05 eV/Å, so either may be a shelf and no true minimum.", "top_above_the_reactants_eV": {"rev-vdW-DF2": 0.45, "r²SCAN+rVV10": 0.5, "optB88-vdW": 0.51, "RPBE": 0.36, "range": "0.15 eV, 33% of their mean size (0.06 eV without RPBE)"}, "reaction_energy_eV": {"rev-vdW-DF2": -0.46, "r²SCAN+rVV10": -0.4, "optB88-vdW": -0.5, "RPBE": -0.77, "range": "0.37 eV, 69% of their mean size (0.10 eV without RPBE)", "signs": "agree"}, "rates": {"about": "By transition-state theory, at kT/h over the highest in free energy of the top and the two sides, with no tunnelling, diffusion or count of equivalent paths. Where two fragments meet, a constant is per site, and is to be multiplied by both coverages. The adsorbate's atoms vibrate harmonically on a rigid slab, with imaginary modes and those under 50 cm⁻¹ raised to that, which understates the entropy of what is loosely bound.", "°C": [200, 300, 400], "forward": {"rev-vdW-DF2_zero_point_change_to_the_top_eV": -0.14, "rev-vdW-DF2_prefactor_over_the_top_at_300_°C_per_s": "1.0e+13", "log10_rate_constant_per_s": {"rev-vdW-DF2": [9.7, 10.3, 10.8], "r²SCAN+rVV10": [9.2, 9.9, 10.4], "optB88-vdW": [9.0, 9.8, 10.3], "RPBE": [10.6, 11.1, 11.5], "range": [1.6, 1.3, 1.2], "range_without_RPBE": [0.7, 0.5, 0.5]}}, "backward": {"rev-vdW-DF2_zero_point_change_to_the_top_eV": 0.0, "rev-vdW-DF2_prefactor_over_the_top_at_300_°C_per_s": "2.4e+12", "log10_rate_constant_per_s": {"rev-vdW-DF2": [2.7, 4.4, 5.6], "r²SCAN+rVV10": [2.9, 4.5, 5.7], "optB88-vdW": [1.6, 3.5, 4.8], "RPBE": [0.3, 2.4, 3.9], "range": [2.6, 2.1, 1.8], "range_without_RPBE": [1.3, 1.0, 0.9]}}}, "in_rev-vdW-DF2": {"apart": {"CCHCHCHO*": "C to 3 Pt; C to 1 Pt (×2); O to 1 Pt", "CCHCHCO*": "C to 3 Pt; C to 1 Pt", "H*": "H to 3 Pt"}, "along_the_path": {"before": {"eV_against_the_top_on_the_structures_mesh": -0.31, "parting_C6–H7_Å": 1.14, "bonded": "C to 3 Pt; C to 1 Pt (×2)"}, "top": {"eV_against_the_top_on_the_structures_mesh": 0.0, "parting_C6–H7_Å": 1.56, "bonded": "C to 3 Pt; C to 1 Pt (×3); H to 1 Pt"}, "after": {"eV_against_the_top_on_the_structures_mesh": -0.76, "parting_C6–H7_Å": 2.87, "bonded": "C to 3 Pt; C to 1 Pt (×3); H to 3 Pt"}}, "at_the_top": {"bonds_to_the_slab_Å": {"C1–Pt(s)": [1.96, 2.0, 2.13], "C2–Pt(s)": [2.13], "C4–Pt(s)": [2.13], "C6–Pt(s)": [2.39], "H7–Pt(s)": [1.63]}, "own_bonds_Å": {"C1–C2": 1.43, "C2–H3": 1.1, "C2–C4": 1.51, "C4–H5": 1.1, "C4–C6": 1.48, "C6–O8": 1.19}, "bader_charge_e": -0.17, "bader_charges_e": {"C1": -0.23, "C2": -0.03, "H3": 0.08, "C4": -0.02, "H5": 0.09, "C6": 0.97, "H7": 0.03, "O8": -1.04}, "work_function_eV": {"clean": 5.95, "with_it": 5.55}, "d_band_centre_of_the_bonded_atoms_when_clean_eV": -2.18, "largest_move_of_a_slab_atom_Å": 0.22, "wavenumbers_cm-1": "619i 83 136 223 294 366 405 451 497 557 567 623 651 817 904 940 997 1145 1205 1289 1755 1849 2970 3017", "structure_Å": "C1 0.00 0.00 1.13; C2 -0.45 1.11 1.92; H3 -1.24 0.97 2.66; C4 0.44 2.32 2.04; H5 1.29 2.22 2.73; C6 -0.25 3.62 2.26; H7 -1.73 3.62 1.76; O8 -0.04 4.52 3.01; Pt(s) -0.73 -1.62 0.22; Pt(s) 1.65 0.02 0.06; Pt(s) -1.21 1.29 -0.06; Pt(s) 1.23 2.80 0.11; Pt(s) -1.40 4.02 0.21"}}, "run_times": ["a search for a fragment's poses with the learned potential PET-MAD (84 atoms): 684 s on 16 vCPUs (Intel Xeon).", "a search for a step's saddles with the learned potential PET-MAD (84 atoms): 740 s on 16 vCPUs (Intel Xeon).", "rev-vdW-DF2 search for a saddle and its ends in our DFT code, with the learned potential PET-MAD choosing the steps (84 atoms): 1,789 s on 16 vCPUs (Intel Xeon).", "rev-vdW-DF2 relaxation of a slab in our DFT code (76 atoms): 85 s on 16 vCPUs (Intel Xeon).", "rev-vdW-DF2 single point on a slab in our DFT code, with a search for lower electronic states, 3 runs (76 to 84 atoms): 26 to 678 s each on 16 vCPUs (AMD EPYC).", "r²SCAN+rVV10 single point on a slab in our DFT code, with a search for lower electronic states, 2 runs (76 to 84 atoms): 201 to 340 s each on 16 vCPUs (AMD EPYC).", "optB88-vdW single point on a slab in our DFT code, with a search for lower electronic states, 2 runs (76 to 84 atoms): 105 to 106 s each on 16 vCPUs (AMD EPYC).", "RPBE single point on a slab in our DFT code, with a search for lower electronic states, 2 runs (76 to 84 atoms): 75 to 88 s each on 16 vCPUs (Intel Xeon).", "searches for saddles and their ends with a learned potential, and not DFT (84 atoms): 31 s on one shared H100.", "rev-vdW-DF2 force constants of an adsorbate by finite differences in our DFT code, 2 runs (84 atoms): 781 to 1,128 s each on 16 vCPUs (Intel Xeon)."]}